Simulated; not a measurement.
{"formula": "Sc4Ni2PdAu", "space_group": "R-3m", "property": "Bader charges", "method": {"name": "r²SCAN, with Bader's analysis of the density", "program": "our DFT code", "known_error": "In our tests on over 100 crystals, our DFT code's and VASP's mean charges of an element differed by 0.01 e in the median, and by about 0.3 e at most, in perchlorates, where our DFT code's match a calculation with all the electrons."}, "notes": ["A Bader charge is not an oxidation state: in a salt it's usually smaller, and in an alloy it also counts how the atoms share the space.", "Our own script averages the atoms' charges, and gives any maximum of the density on a bond between two like atoms of a non-metal or metalloid to those atoms.", "Electrons between the atoms, as in an electride, count as an atom's unless the density has a maximum there.", "The values leave out spin–orbit coupling."], "caution": "The crystal's structure or ground state is in some doubt; see the notes after the results.", "structure": {"cell": {"a": 4.6, "c": 22.563}, "sites": [["Sc", "6c", 0, 0, 0.1231], ["Sc", "6c", 0, 0, 0.3734], ["Ni", "6c", 0, 0, 0.252], ["Pd", "3a", 0, 0, 0], ["Au", "3b", 0, 0, 0.5]], "relaxed_in": "r²SCAN", "starting_structure": "a calculated one from the Alexandria database"}, "values": {"mean_charges_e": {"Sc": 1.57, "Ni": -1.28, "Pd": -1.77, "Au": -1.92}, "mean_basin_volumes_Å3": {"Sc": 10.9, "Ni": 20.7, "Pd": 25.0, "Au": 27.8}}, "ground_state": {"method": "r²SCAN", "program": "our DFT code", "energy_above_hull_meV_per_atom": 34, "magnetic_order": "antiferromagnetic", "kind_of_order_is_decided_in_this_method": false}, "notes_on_the_results": {"notes": ["The remaining notes are on the crystal's structure and ground state.", "The magnetic order is undecided, since the lowest states are too close to rank with confidence. Only some starts reach its moments, and DFT often gives such a metal moments that the real one lacks, so this one's may not be real."]}, "run_times": {"this_property": ["Our DFT code, r²SCAN single point with Bader charges (8 atoms, 864 k-points, spin-polarised): 58 s on 16 vCPUs (AMD EPYC)."]}}